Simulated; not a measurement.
{"formula": "Sc3PdSe", "space_group": "Cmcm", "property": "optical response and colour of a metal", "method": {"name": "r²SCAN", "program": "dft", "known_error": "In our tests on 21 metals, its reflectance near 633 nm missed the measured one by 4 percentage points in the median, but by 19 to 28 in copper, TiN and AuAl₂, and in an earlier test by 38 in VN."}, "notes": ["The spectrum is that of independent particles, without local fields or spin–orbit coupling. The free electrons' damping isn't calculated, but taken as 0.1 eV. The transitions between bands are smeared by 0.1 eV, and their lifetimes, which would smooth peaks and dips, are left out.", "A reflectance is a flat surface's at normal incidence, and the colour is that of its mirror reflection in daylight. They and ε are means over polarisations. The film is free-standing and has that mean ε, and the sunlight is AM1.5G. The sphere is far smaller than the wavelength, and a value for a range is a mean over photon energy. The dip is the lowest clear local minimum from 390 to 750 nm, and its place is only rough.", "The lowest plasmon is taken as the first energy at which ε₁ rises through zero with an ε₂ under 2, or under 5 if that zero is sharp. The strongest peak of energy loss can lie far higher. Over 8 eV ε₁ often grazes zero, so the plasmon can be many eV wide, and another zero could have counted. Its energy hasn't been tested against measurement."], "structure": {"cell": {"a": 3.597, "b": 11.993, "c": 9.863}, "sites": [["Sc", "4c", 0, 0.078, 0.25], ["Sc", "8f", 0, 0.347, 0.0804], ["Pd", "4c", 0, 0.745, 0.25], ["Se", "4a", 0, 0, 0]], "relaxed_in": "r²SCAN", "starting_structure": "a calculated one from the Open Quantum Materials Database"}, "values": {"unscreened_plasma_energy_of_free_electrons_eV": 2.52, "least_unscreened_plasma_energy_over_polarisations_eV": 1.79, "polarisation_of_plasmon_and_onset": "along a", "lowest_plasmon_eV": 12.19, "interband_onset_eV": null, "reflectance_percent": {"450 nm": 33, "550 nm": 34, "633 nm": 44, "650 nm": 47}, "permittivity_at_633_nm": {"ε1": -1.2, "ε2": 8.9}, "dip_in_reflectance": {"wavelength_nm": 480, "reflectance_percent": 33}, "interband_ε2": {"0.5 eV": 44, "0.75 eV": 34, "1 eV": 31, "1.25 eV": 24, "1.5 eV": 17, "2 eV": 8.5, "3 eV": 9.3, "5 eV": 7.3}, "plasmonic_quality_−ε1/ε2_at_633_nm": 0.13, "colour_CIELAB": {"L*": 66, "a*": 7, "b*": 4, "C*": 7}, "sunlight_absorbed_by_an_opaque_piece_percent": 51, "daylight_through_a_10_nm_film_percent": 47, "width_of_hyperbolic_range_eV": 0.0, "absorption_of_a_small_sphere_in_water_um2_per_um3": {"400 to 700 nm": 20, "700 to 1350 nm": 7.0}, "mean_interband_ε2_from_800_to_2500_nm": 29}, "ground_state": {"method": "r²SCAN", "program": "dft", "energy_above_hull_meV_per_atom": 84, "magnetic_order": "none"}, "notes_on_the_results": {"notes": ["The free electrons' plasma energy is 2.52 eV (3.5 along a, 1.8 along b and 1.8 along c). The plasmon is given for light polarised along a, where the crystal conducts best. That polarisation's ε₁ first rises through zero at 0.53 eV, but with an ε₂ of 54 that is too damped to count as a plasmon. The lowest zero that is sharp, or has little loss, is the plasmon at 12.19 eV.", "Up to 8 eV, the mean ε₂ of the transitions between bands has a local peak of 10 at 3.2 eV. For light polarised along a, the ε₂ of the transitions between bands is already over 1 at 0.3 eV, the lowest energy that is looked at, so no onset is given. A clear window, in which it stays under 1 just above the plasmon, is looked for only where the plasmon lies under 5 eV.", "At 633 nm, by axis, ε is −3.2 + 7.7i along a, −0.96 + 8.5i along b and 0.57 + 10i along c. Depending on the polarisation, it reflects 49% along a, 42% along b and 42% along c, a contrast of 7 points.", "Between 0.5 and 5 eV, a small sphere of it in water absorbs with its most prominent peak at 2.04 eV, where its cross-section for each volume is 23 μm² per μm³ and ε is −1.9 + 6.7i for the polarisation that absorbs most. By 5 eV that cross-section has risen further, to 63. The sphere's plasmon needs ε₁ near −3.5 and a small ε₂.", "From 0.59 eV to 1.72 eV, ε₁ is negative for one polarisation and positive for another, and that is the widest of several such stretches. But to count as hyperbolic it has to be larger in size than ε₂ in both, and no such range is 0.05 eV wide. Within that stretch it comes nearest at 1.11 eV, where ε is −17 + 34i along a, 1.6 + 29i along b and 10 + 21i along c."]}, "run_times": {"this_property": ["r²SCAN single point with independent-particle optics (10 atoms, 288 k-points, 144-point k-mesh for the optics, 171 bands, k·p interpolation between the k-points): 3.9 min on 4 vCPUs (Intel Xeon)."]}}